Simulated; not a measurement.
{"formula": "CuHg2AlS4", "space_group": "I-4", "property": "lattice thermal conductivity", "of": {"temperature_K": 600}, "method": {"name": "the phonons' Boltzmann equation with three-phonon, four-phonon and isotope scattering, and wave-like tunnelling between branches, on forces from r²SCAN", "program": "The DFT code, phono3py 4.13 and FourPhonon 1.3, with our own scripts for the force constants", "known_error": "In our tests near 300 K, some in PBEsol, crystals that were too anharmonic for this method or had imaginary modes came out at 0.3 to 4 times the measured value."}, "notes": ["The crystal is taken as perfectly ordered, and any mixing of its elements on one kind of site, as in a solid solution, would usually lower the conductivity, and greatly if their masses differ widely.", "An element's sites are numbered in the order in which the structure lists them.", "Wavevectors q are in the reciprocal axes of the conventional cell.", "The values leave out spin–orbit coupling.", "The remaining notes are on the crystal's structure and ground state.", "r²SCAN puts Cu's and Ag's filled d levels too high, so such a compound's gap is typically 0.6 to 1.1 eV too narrow, and can close."], "caution": "Some of these results are doubtful; see the notes after them.", "structure": {"cell": {"a": 5.648, "c": 10.938}, "sites": [["Cu", "2a", 0, 0, 0], ["Hg", "2b", 0, 0, 0.5], ["Hg", "2c", 0, 0.5, 0.25], ["Al", "2d", 0, 0.5, 0.75], ["S", "8g", 0.2057, 0.2531, 0.8745]], "relaxed_in": "r²SCAN", "starting_structure": "a calculated one from the Alexandria database"}, "values": {"conductivity_W_per_m_K": null}, "ground_state": {"method": "r²SCAN", "program": "dft", "energy_above_hull_meV_per_atom": 16, "magnetic_order": "none"}, "notes_on_the_results": {"notes": ["The conductivity isn't settled, since in displacements as large as thermal motion's at 600 K the cubic forces are 33.5% of the harmonic ones, and we trust force constants of the lattice at rest only up to 30%. The fitted force constants give no imaginary phonon.", "Its phonons' widths are on average 11.2% of their frequencies, where we trust this perturbation theory only up to 8%. Without four-phonon scattering, whose calculated rates are unsure once they are so high, the mean width would be 7.4%. The solution itself came to 0.47 W/(m K), as a mean over directions. That and the figures below may be far off, and count as no values. In our tests, crystals that were too anharmonic mostly came out at 0.4 to 0.9 times their measured conductivities, but CuI at 4 times. The force constants were fitted to the forces in 178 randomly displaced supercells, with Born charges found by perturbation theory with r²SCAN.", "By direction, the solution came to 0.47 W/(m K) in the plane of a and b, and 0.48 along c.", "The heat capacity is 1.85 MJ/(m³ K). In displacements as large as classical thermal motion's, the cubic forces are 34% of the harmonic ones. The strongest bonds set that figure, which says little of a loosely held atom. Over all the modes, most of which carry little heat, the phonons' widths are on average 11.2% of their frequencies, and would be 7.4% without four-phonon scattering. Four-phonon collisions make 43% of the scattering of those that carry the heat.", "Half of the heat is carried by phonons below 22 cm⁻¹, and nine tenths below 102, in a spectrum that reaches 450 and whose widest gap runs from 346 to 412. Half is carried by free paths of over 15 nm, in modes that hold 0.22% of the heat capacity. Half is carried by phonons that are faster than 1.5 km/s, and half by those that live longer than 7.0 ps. These medians follow whichever modes still carry the heat, so more scattering can raise them.", "By frequency, in steps of 25 cm⁻¹ from zero, the shares of the heat are 59, 21, 6, 3, 2, 0, 2, 1, 1 and 2%, with 4% above 250. By branch, counted from the lowest at each wavevector, the first 6 carry 25, 33, 12, 4, 6 and 5%, and the other 18 together 15%.", "These are the 8 modes with the largest shares of the heat on this mesh of 1,210 wavevectors, each with its number of equivalent wavevectors, its frequency, speed and lifetime, and their joint share: branch 2 at q = (1/11, 0, 0), ×4, 12 cm⁻¹, 2.1 km/s, 47 ps, 9.5%; branch 1 at q = (0, 0, 1/5), ×2, 13 cm⁻¹, 2.0 km/s, 46 ps, 5.1%; branch 2 at q = (0, 0, 1/5), ×2, 13 cm⁻¹, 2.0 km/s, 46 ps, 5.1%; branch 1 at q = (1/11, 0, 1/5), ×8, 12 cm⁻¹, 1.3 km/s, 30 ps, 4.6%; branch 2 at q = (1/11, 0, 1/5), ×8, 20 cm⁻¹, 2.1 km/s, 11 ps, 4.5%; branch 3 at q = (0, 0, 1/5), ×2, 22 cm⁻¹, 3.2 km/s, 15 ps, 4.2%; branch 1 at q = (1/11, 1/11, 0), ×4, 12 cm⁻¹, 1.4 km/s, 49 ps, 4.2%; branch 1 at q = (1/11, 0, 0), ×4, 11 cm⁻¹, 1.8 km/s, 27 ps, 3.9%. The modes nearest Γ also stand for the longer waves that the mesh misses, so their shares, and those of the lowest frequencies, depend on the mesh. The four-phonon rates are sampled at random, so the lifetime and share of a mode that is scattered mostly that way can be far off.", "It would be 91% higher without four-phonon scattering, the same with one isotope of each element, and the same by relaxation times. The rise without four-phonon scattering is more than those collisions' share suggests, partly since it rests on modes with little other scattering, which are sampled coarsely. Tunnelling between modes gives 38% of it, or 0.18 W/(m K), which is left out of the shares of the heat above. Our own correction for the longest sound waves, which phono3py's mesh samples poorly, gives 13% of the conductivity. In grains of 100 nm, whose walls scatter every phonon, it is 0.40 W/(m K), or 85% as much. Of the heat in those grains, tunnelling aside, half is carried below 26 cm⁻¹ and nine tenths below 163, and the lowest three branches carry 61%. With the bulk crystal's tunnelling, the conductivity within such a grain is 0.41 W/(m K) along a, 0.41 along b and 0.39 along c. Tunnelling isn't calculated again for the mean values without four-phonon scattering, with one isotope of each element and in grains, but is held at 0.18 W/(m K).", "By the fitted force constants, the lowest optical mode at Γ is 37 cm⁻¹, moving the atoms mostly perpendicular to c, with 88% of its kinetic energy on Hg (49% on Hg2 and 39% on Hg1); and the lowest mode of the waves that double the cell, at q = (1/2, 1/2, 0), is 26 cm⁻¹, with 93% of its kinetic energy on Hg (51% on Hg1 and 42% on Hg2). Under 40 cm⁻¹ the fit can be off by tens of cm⁻¹, and can hide a weak instability.", "At 600 K its phonons are strongly damped. Heat then also shifts their frequencies, which is left out, and can change the value by a third or more.", "A separate calculation of its harmonic spectrum, by frozen waves, found no imaginary mode at its own wavevectors."]}, "run_times": {"this_property": ["Drawing of randomly displaced supercells: 1 s on 4 vCPUs (AMD EPYC).", "r²SCAN single point, 182 runs: from 10 s (24 atoms, 32 k-points) to 62 s (32 atoms, 36 k-points) on 16 vCPUs, summing to 57 min.", "r²SCAN DFPT permittivity and Born charges with their ground state (8 atoms, 245 k-points, further k-points of its own for the field's response): 47 s on 16 vCPUs (AMD EPYC).", "phono3py and FourPhonon, phonon Boltzmann transport with three-phonon scattering and randomly sampled four-phonon processes, after a fit of force constants to given forces (8 atoms, 1,210 three-phonon q-points): 2.5 min on 16 vCPUs (Intel Xeon).", "Together these used 16 vCPU-hours."]}}